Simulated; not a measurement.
{"material": "amorphous SiO₂/largely crystalline HfO₂ with an oxide layer of Gd, at 3.6×10¹⁴ cations/cm²", "family": "thinner and thicker dipole layers between amorphous silica and largely crystalline hafnia", "design": {"dopant": "Gd", "codopant": null, "share": 50, "cations": 4}, "added_cations_1e14_per_cm2": {"Gd": 3.63}, "method": "Learned potentials made this structure. NEP89 quenched the two films, and PET-MAD relaxed them, and then, with every mass set to 25 u, melted the middle of the stack at 5000 K, held it at 3200 K for 4.5 ps, cooled it to 1400 K in 9 ps and then to 100 K, and relaxed it. r²SCAN in VASP at 420 eV (PAW, Γ point, dipole correction) then relaxed it for up to 12 steps, towards 0.12 eV/Å. Atoms tagged 0 stayed where the potentials put them, and those tagged 2 moved as one body. A threshold shift is the vacuum step of a blank, which is the same stack with a layer of HfO₂, less this stack's. The learned potential is poor for open 4f shells, so it melted Y in place of Gd, and only the DFT relaxation tells the two apart. There Gd is trivalent, with its 4f electrons held in the core, so their levels are left out of the gap. Our DFT code has no PAW file of Eu, Gd or Yb with 4f in the core, so VASP calculated these cells. The undoped ones are our DFT code's. The blank's layer has as many cations as this one. What HSE06 adds to the blank is taken from a blank with eight. No cell was tested for whether bonds still join the silica to the hafnia.", "check_against_measurements": "At this dose the method failed its check. With La, Al and Y, mean shifts from the blank were 0.165 V off, where predicting no shift gives 0.166, though the three came out in the measured order. From the stack with no layer, which wasn't the check's zero, they were 0.05 V off. The measured values were interpolated or scaled from other doses, and the other elements and quantities are unchecked at this one. Measured with Gd alone, in other stacks: about −0.35 V from a cap of unknown dose, though +0.11 V without the gate's silicon overlayer (Caraveo-Frescas et al., Applied Physics Letters, 2012).", "limits": "There is no silicon channel, gate metal or fixed charge, and the layer was put at the interface by hand. The potentials have no explicit long-range electrostatics. PET-MAD's energies favour large dipoles more than r²SCAN's do, so it probably exaggerates differences between layers. The slab's free faces can set its gap. The melt's height is fixed by an assumed volume for each oxide, which the added thickness mostly repeats.", "note": "This is one small glass. Its step scatters from glass to glass by 0.6 to 1.2 V, depending on the layer, so only the mean of many is a prediction. A state's shares are of its weight inside VASP's PAW spheres, and another division would give other shares.", "zero_of_the_shifts": "The blank only adds HfO₂ to HfO₂, which should shift nothing, yet its vacuum step lies 0.21 ± 0.05 V from that of the stack with no layer, for an unknown cause. So the zero of these shifts is unsure by about that much, and those from the blank were mostly more negative than the measured ones.", "threshold_shift_of_all_cells_V": {"mean": -0.266, "standard_error": 0.08, "cells": 127, "mean_from_the_stack_with_no_layer": -0.051}, "r2SCAN": {"vacuum_step_hafnia_less_silica_eV": -0.728, "slab_gap_eV": 3.878, "highest_filled_state_shares": {"O": 0.92, "Si": 0.0, "Hf": 0.05, "Gd": 0.03}, "lowest_empty_state_shares": {"O": 0.14, "Si": 0.0, "Hf": 0.86, "Gd": 0.0}, "threshold_shift_V": -0.46, "largest_force_left_eV_per_angstrom": 0.729, "dopants": {"Gd": {"effective_coordination_number": 4.2, "oxygen_bond_angstrom": 2.255, "share_of_its_oxygens_on_Si": 0.65, "share_of_its_oxygens_on_Hf": 0.41}}, "Si_O_Si_bridges": 44, "oxygens_on_one_Si": 9, "O_O_bonds": 0}, "structure_from_the_learned_potentials": {"cell_angstrom": [10.5, 10.5, 28.0], "elements": "O O O O O O Si O O O O O Si Si O O Si O O Si O O Si Si O O O Si O Si Si O O O O O Si O O O Si O O Si Si Si O Si Si Si Si Si O O Si Si O O O O O Si O O Si O O O O O O O Hf O Hf Hf O Hf Hf Hf O Hf O O O O O O O Hf Hf O Hf Hf O O O O Hf O O O Hf O O O O Hf O O O O O Hf O O O Hf Hf Hf O Hf O O O Hf Hf O O O O O O O O O O Hf Hf O O O Hf O O Gd O O O O O Gd Gd Gd", "tags": "1101110100001111010000111111010101100110101000101111100111111001100000012111212122221221212121112122112121121112211121111222212211221222212111221111111111", "positions_angstrom": [[9.631, 3.644, 11.072], [3.511, 5.512, 12.988], [5.738, 10.232, 6.305], [7.78, 7.442, 10.808], [5.048, 6.795, 15.502], [4.667, 1.729, 10.119], [6.43, 6.566, 7.533], [2.857, 7.477, 11.482], [1.25, 0.537, 7.418], [0.655, 1.933, 5.298], [3.642, 8.702, 6.743], [6.142, 5.999, 9.055], [1.305, 3.253, 14.264], [6.774, 6.196, 10.544], [10.017, 1.141, 9.091], [5.058, 1.359, 12.68], [0.728, 7.141, 7.934], [1.85, 1.619, 9.772], [9.621, 7.134, 5.387], [8.644, 1.46, 8.272], [10.139, 5.967, 7.692], [3.02, 0.403, 5.625], [4.952, 5.019, 12.541], [0.762, 0.35, 14.194], [9.716, 10.478, 13.717], [1.565, 0.262, 12.816], [10.042, 8.67, 11.434], [2.253, 6.446, 12.595], [0.461, 9.756, 5.192], [8.972, 7.625, 11.951], [0.999, 1.764, 8.455], [5.746, 6.271, 11.823], [2.16, 6.698, 7.282], [1.266, 7.602, 9.41], [7.076, 2.381, 11.419], [4.944, 6.432, 6.819], [1.363, 0.512, 5.802], [7.989, 2.68, 9.103], [1.47, 9.976, 15.415], [7.773, 0.113, 8.046], [4.154, 0.217, 9.824], [8.379, 9.39, 5.876], [10.287, 4.064, 17.073], [7.14, 9.61, 6.933], [4.124, 10.233, 6.682], [3.674, 7.267, 7.454], [4.843, 3.808, 11.495], [10.28, 2.947, 6.282], [2.756, 7.982, 9.998], [8.265, 9.777, 13.954], [5.466, 10.24, 12.587], [8.095, 3.338, 10.583], [7.506, 4.799, 10.68], [0.056, 8.493, 7.339], [9.87, 8.713, 5.886], [5.431, 2.317, 11.42], [0.746, 1.838, 14.901], [2.8, 9.651, 10.045], [0.057, 3.784, 13.372], [1.888, 7.276, 13.899], [1.176, 5.506, 11.784], [9.252, 5.818, 6.335], [8.962, 2.128, 6.82], [9.28, 6.048, 12.363], [10.274, 4.757, 12.136], [9.746, 4.379, 5.691], [3.961, 7.389, 9.049], [6.796, 8.162, 7.596], [7.65, 5.815, 6.741], [4.055, 0.388, 8.176], [0.745, 3.134, 7.598], [5.149, 9.932, 10.934], [5.131, 6.629, 21.278], [8.585, 4.067, 18.852], [5.083, 0.629, 17.215], [8.684, 5.392, 17.163], [5.13, 2.745, 22.751], [7.104, 8.103, 18.629], [3.38, 4.041, 22.381], [1.683, 0.448, 17.268], [1.631, 2.746, 22.753], [6.882, 9.292, 22.378], [10.381, 0.262, 20.992], [6.88, 2.791, 20.796], [8.903, 9.225, 18.358], [5.133, 7.997, 22.749], [5.13, 10.438, 22.803], [3.652, 9.605, 17.263], [3.379, 2.79, 20.796], [1.537, 5.278, 17.027], [3.381, 9.292, 22.378], [8.022, 9.94, 15.534], [6.878, 4.041, 22.381], [10.3, 2.815, 18.647], [6.485, 9.832, 17.913], [3.234, 1.78, 17.081], [3.381, 0.263, 20.989], [5.752, 4.548, 13.865], [8.629, 6.628, 21.279], [10.384, 8.042, 20.792], [1.396, 9.307, 18.422], [8.59, 1.548, 19.159], [10.381, 9.289, 22.38], [1.622, 1.585, 19.111], [3.382, 5.514, 20.992], [3.742, 4.333, 16.87], [5.054, 1.678, 19.074], [1.63, 6.627, 21.276], [10.268, 1.152, 17.279], [10.454, 6.665, 17.13], [1.636, 4.456, 15.288], [8.631, 7.996, 22.75], [8.63, 10.438, 22.808], [6.799, 3.161, 18.694], [5.079, 4.312, 19.038], [1.681, 4.121, 18.686], [10.382, 2.789, 20.799], [8.334, 0.384, 17.327], [10.401, 7.909, 18.69], [3.442, 3.129, 18.673], [8.672, 6.792, 19.171], [5.132, 1.378, 21.278], [3.382, 8.041, 20.794], [1.63, 5.187, 22.804], [5.13, 5.187, 22.805], [5.123, 5.792, 17.254], [1.63, 1.378, 21.28], [8.632, 2.747, 22.753], [8.335, 8.151, 13.443], [6.691, 4.515, 17.087], [8.627, 5.187, 22.807], [6.879, 5.514, 20.991], [1.638, 6.859, 19.222], [6.884, 8.042, 20.793], [1.63, 7.996, 22.747], [6.883, 0.266, 20.99], [1.632, 10.437, 22.806], [3.152, 8.124, 18.619], [10.38, 4.041, 22.382], [5.099, 1.047, 15.371], [5.106, 7.214, 18.89], [7.166, 6.997, 17.02], [8.633, 1.379, 21.282], [10.378, 5.514, 20.993], [7.08, 10.275, 12.952], [0.762, 10.452, 10.939], [8.548, 5.384, 15.253], [2.722, 2.866, 13.633], [4.68, 9.223, 13.525], [6.906, 1.809, 17.173], [2.986, 6.903, 17.066], [3.402, 8.316, 15.02], [4.36, 2.967, 14.913], [6.991, 6.436, 14.505]]}, "structure_after_r2SCAN": {"cell_angstrom": [10.5, 10.5, 28.0], "elements": "O O O O O O Si O O O O O Si Si O O Si O O Si O O Si Si O O O Si O Si Si O O O O O Si O O O Si O O Si Si Si O Si Si Si Si Si O O Si Si O O O O O Si O O Si O O O O O O O Hf O Hf Hf O Hf Hf Hf O Hf O O O O O O O Hf Hf O Hf Hf O O O O Hf O O O Hf O O O O Hf O O O O O Hf O O O Hf Hf Hf O Hf O O O Hf Hf O O O O O O O O O O Hf Hf O O O Hf O O Gd O O O O O Gd Gd Gd", "tags": "1101110100001111010000111111010101100110101000101111100111111001100000012111212122221221212121112122112121121112211121111222212211221222212111221111111111", "positions_angstrom": [[9.416, 3.728, 10.906], [3.055, 5.484, 12.871], [5.738, 10.232, 6.305], [7.48, 7.353, 10.924], [4.17, 6.797, 15.561], [4.615, 1.821, 10.079], [6.43, 6.566, 7.533], [2.711, 7.583, 11.454], [1.25, 0.537, 7.418], [0.655, 1.933, 5.298], [3.642, 8.702, 6.743], [6.142, 5.999, 9.055], [0.973, 3.205, 14.296], [6.491, 6.113, 10.632], [10.044, 1.21, 9.132], [4.833, 1.322, 12.752], [0.728, 7.141, 7.934], [2.082, 1.485, 9.642], [9.621, 7.134, 5.387], [8.644, 1.46, 8.272], [10.139, 5.967, 7.692], [3.02, 0.403, 5.625], [4.531, 4.976, 12.608], [0.23, 0.325, 14.172], [9.2, 10.474, 13.677], [1.121, 0.174, 12.834], [9.749, 8.495, 11.503], [1.926, 6.557, 12.468], [0.461, 9.756, 5.192], [8.656, 7.486, 12.065], [0.999, 1.764, 8.455], [5.38, 6.192, 11.845], [2.16, 6.698, 7.282], [1.204, 7.532, 9.423], [6.92, 2.3, 11.456], [4.944, 6.432, 6.819], [1.363, 0.512, 5.802], [7.869, 2.598, 9.11], [0.773, 9.889, 15.408], [7.773, 0.113, 8.046], [3.658, 0.494, 9.76], [8.379, 9.39, 5.876], [9.316, 3.804, 17.061], [7.14, 9.61, 6.933], [4.124, 10.233, 6.682], [3.674, 7.267, 7.454], [4.591, 3.717, 11.634], [10.28, 2.947, 6.282], [2.707, 8.003, 9.939], [7.798, 9.69, 13.864], [5.094, 10.16, 12.484], [7.879, 3.299, 10.578], [7.145, 4.68, 10.797], [0.056, 8.493, 7.339], [9.87, 8.713, 5.886], [5.272, 2.279, 11.466], [0.259, 1.815, 14.831], [2.502, 9.628, 9.82], [0.002, 3.7, 13.115], [1.471, 7.426, 13.71], [0.863, 5.67, 11.573], [9.252, 5.818, 6.335], [8.962, 2.128, 6.82], [9.014, 5.938, 12.447], [10.076, 4.767, 12.015], [9.746, 4.379, 5.691], [3.961, 7.389, 9.049], [6.796, 8.162, 7.596], [7.65, 5.815, 6.741], [4.055, 0.388, 8.176], [0.745, 3.134, 7.598], [4.57, 10.047, 10.921], [4.143, 6.303, 21.234], [7.628, 3.75, 18.838], [4.074, 0.257, 17.297], [7.701, 5.114, 17.136], [4.142, 2.419, 22.707], [6.141, 7.814, 18.618], [2.392, 3.715, 22.337], [0.707, 0.133, 17.349], [0.643, 2.419, 22.71], [5.894, 8.966, 22.335], [9.393, -0.064, 20.949], [5.892, 2.465, 20.753], [7.948, 8.942, 18.255], [4.145, 7.671, 22.705], [4.142, 10.111, 22.759], [2.762, 9.186, 17.36], [2.391, 2.464, 20.752], [0.469, 5.073, 17.103], [2.393, 8.965, 22.335], [7.332, 9.817, 15.403], [5.89, 3.715, 22.337], [9.334, 2.513, 18.605], [5.587, 9.543, 17.854], [2.286, 1.349, 17.274], [2.393, -0.063, 20.945], [5.215, 4.601, 14.014], [7.641, 6.301, 21.235], [9.396, 7.716, 20.749], [0.459, 8.933, 18.382], [7.583, 1.24, 19.068], [9.393, 8.963, 22.336], [0.52, 1.231, 19.129], [2.394, 5.188, 20.948], [3.197, 3.769, 16.751], [4.158, 1.388, 19.091], [0.642, 6.301, 21.233], [9.313, 0.899, 17.183], [9.456, 6.432, 17.118], [0.889, 4.39, 15.365], [7.643, 7.67, 22.706], [7.642, 10.112, 22.764], [5.839, 2.875, 18.658], [4.174, 4.051, 19.066], [0.79, 3.759, 18.596], [9.394, 2.463, 20.755], [7.366, 0.125, 17.284], [9.41, 7.645, 18.682], [2.588, 2.868, 18.629], [7.69, 6.507, 19.147], [4.144, 1.052, 21.234], [2.394, 7.714, 20.75], [0.642, 4.861, 22.76], [4.142, 4.861, 22.762], [4.173, 5.526, 17.127], [0.643, 1.051, 21.237], [7.644, 2.42, 22.71], [7.969, 8.061, 13.487], [5.799, 4.226, 17.056], [7.639, 4.861, 22.763], [5.891, 5.187, 20.947], [0.604, 6.506, 19.183], [5.896, 7.716, 20.749], [0.642, 7.67, 22.704], [5.895, -0.061, 20.947], [0.644, 10.11, 22.762], [2.207, 7.702, 18.616], [9.392, 3.715, 22.339], [3.945, 0.391, 15.399], [4.193, 6.906, 18.866], [6.263, 6.745, 17.001], [7.645, 1.052, 21.238], [9.39, 5.187, 20.949], [6.728, 10.148, 12.733], [0.522, 10.09, 10.921], [7.671, 5.293, 15.243], [2.48, 2.866, 13.907], [4.463, 9.029, 13.414], [5.83, 1.537, 17.029], [2.183, 6.312, 17.225], [2.9, 8.606, 14.9], [4.224, 2.624, 14.993], [6.229, 6.627, 14.603]]}, "run_times": ["melt and quench of 2 cells with the learned potential PET-MAD, 64 runs (154 atoms): 1,945 to 4,539 s each on 4 vCPUs (AMD EPYC, Intel Xeon).", "r²SCAN relaxation in VASP, 128 runs (154 atoms): 628 to 22,147 s each on 16 vCPUs (AMD EPYC, Intel Xeon).", "HSE06 single point in VASP, 4 runs (154 atoms): 990 to 1,889 s each on 16 vCPUs (AMD EPYC)."]}